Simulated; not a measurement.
{"formula": "CaPt5Ge2", "space_group": "Immm", "property": "relaxed structure and formation energy", "method": {"name": "r²SCAN", "program": "our DFT code", "known_error": "On alloys and other crystals with few anions or none in our tests, it missed measured formation enthalpies by 0.05 eV per atom and volumes by 1.5% on average. Its competing phases and elements may have used any of our builds. Put on one zero, their energies agreed within 0.13 meV per atom in nine of ten, but about one magnetic run in fifty ended in another state."}, "notes": ["A learned potential took the relaxation's first steps, and DFT finished it. No distortion of lower symmetry was looked for, except any that an order of spins or orbitals brings, so the crystal may be unstable against one.", "The values with spin–orbit coupling rest on a further run, with no atom moved. All the others leave it out. In our tests on six compounds, our DFT code and VASP differed by 0.01 eV per atom on average in the coupling's effect on the formation energy.", "The hull is built from a list of measured and predicted phases of these elements, in the same method. Most of those were relaxed by a learned potential and then loosely by DFT, which in a few left the potential's cell as it was.", "In our tests the cohesive energies of 22 transition metals missed by 0.4 eV per atom on average, and a compound carries its elements' errors in proportion.", "The states at the Fermi level are averaged over about 0.1 eV.", "A label such as Pt1 counts that element's sites, in the structure's order.", "The formation energy is relative to fcc Ca, fcc Pt and diamond Ge.", "Our list of phases has no other structure of this formula, so none was compared."], "values": {"formation_energy_eV_per_atom": -0.671, "energy_above_hull_meV_per_atom": 13, "cohesive_energy_eV_per_atom": 5.45, "band_gap_eV": 0.0, "states_at_fermi_level_per_eV_per_atom": 0.31, "unenhanced_sommerfeld_coefficient_mJ_per_K2_per_mol_of_atoms": 0.74, "density_g_per_cm3": 13.96, "volume_Å3_per_atom": 17.26, "magnetic_order": "none", "formation_energy_with_spin_orbit_eV_per_atom": -0.637, "band_gap_with_spin_orbit_eV": 0.0, "states_at_fermi_level_with_spin_orbit_per_eV_per_atom": 0.32, "dimensions_of_bonding": 3, "is_polar": false, "nearest_neighbours_Å": {"Pt–Ge": 2.4, "Ca–Ge": 3.13}, "neighbours": {"Ca": "4 Ge at 3.13 Å and 10 Pt (8 at 3.25 and 2 at 3.59 Å)", "Pt1": "2 Ge at 2.47 Å (180° apart), 8 Pt at 2.81 Å and 2 Ca at 3.59 Å", "Pt2": "3 Ge (1 at 2.40 and 2 at 2.64 Å), 6 Pt at 2.81 to 2.94 Å and 2 Ca at 3.25 Å", "Ge": "7 Pt (2 at 2.40, 1 at 2.47 and 4 at 2.64 Å) and 2 Ca at 3.13 Å"}, "shortest_distances_of_other_pairs_Å": {"Ca–Ca": 3.91, "Ge–Ge": 3.91}, "lowest_mixture_of_other_formulas": [{"formula": "CaPt3Ge", "space_group": "P4mm", "share_of_atoms": 0.625, "formation_energy_eV_per_atom": -0.838, "structure_is_from": "our own calculations"}, {"formula": "Pt2Ge", "space_group": "I4/mmm", "share_of_atoms": 0.375, "formation_energy_eV_per_atom": -0.428, "structure_is_by_analogy": true}], "energy_above_that_mixture_meV_per_atom": 13}, "structure": {"cell": {"a": 3.911, "b": 7.189, "c": 9.824}, "sites": [["Ca", "2a", 0, 0, 0], ["Pt", "2d", 0.5, 0, 0.5], ["Pt", "8l", 0, 0.1978, 0.3551], ["Ge", "4j", 0.5, 0, 0.2486]], "relaxed_in": "r²SCAN", "before_relaxation": {"source": "a calculated one from the Open Quantum Materials Database", "space_group": "Immm", "cell": {"a": 3.929, "b": 7.249, "c": 9.955}, "sites": [["Ca", "2a", 0, 0, 0], ["Pt", "2d", 0.5, 0, 0.5], ["Pt", "8l", 0, 0.1989, 0.356], ["Ge", "4j", 0.5, 0, 0.2494]]}}, "notes_on_the_results": {"notes": ["The relaxed crystal is itself among the listed phases, one from OQMD.", "No lower state came from starting with parallel spins."]}, "run_times": {"relaxation_and_ground_state": ["The learned potential PET-MAD, first guess at the structure, which DFT may not use (8 atoms): 13 s on 4 vCPUs (AMD EPYC).", "Our DFT code, r²SCAN single point, 5 runs (8 atoms): from 9 s (288 k-points, light settings) to 22 s (640 k-points) on 4 vCPUs (AMD EPYC), summing to 73 s.", "Our DFT code, r²SCAN relaxation (8 atoms, 288 k-points, 6 steps): 10 s on 16 vCPUs (AMD EPYC).", "Our DFT code, r²SCAN single point with band energies (8 atoms, 320 k-points, bands at 286 k-points): 10 s on 16 vCPUs (AMD EPYC).", "Our DFT code, r²SCAN single point with density of states (8 atoms, 135 k-points, 1,080-point k-mesh for the density of states): 27 s on 4 vCPUs (AMD EPYC).", "Our DFT code, r²SCAN+SOC single point with density of states (8 atoms, 135 k-points, 1,080-point k-mesh for the density of states): 27 s on 16 vCPUs (AMD EPYC).", "Together these used 20 vCPU-minutes."]}}